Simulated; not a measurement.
{"formula": "C8H4ClF3N4", "space_group": "P2_12_12_1", "property": "electric field gradients and quadrupole couplings", "method": {"name": "r²SCAN+rVV10", "program": "dft", "known_error": "In our tests on 74 crystals, 83 quadrupole couplings of various elements lay typically 10% from the measured ones, and within 25% four times in five, though small ones can be far off."}, "notes": ["The gradients are for atoms at rest. Vzz is the tensor's principal value of largest size. A coupling is the size of eQVzz/h, for the isotope's tabulated quadrupole moment Q (Stone, IAEA, INDC(NDS)-0833, 2021). A site's number counts its element's sites in the structure's order.", "Our tests had no ²H, and no ¹⁴N in a molecule. Where water or a CH₃, NH₃ or NH₄ group turns, a measured coupling is an average, and can be far smaller.", "The remaining notes are on the crystal's structure and ground state.", "In a crystal of molecules, the gap in r²SCAN+rVV10 was typically 35 to 45% narrower than by G₀W₀ in our tests."], "caution": "Some of these results are doubtful; see the notes after them.", "structure": {"cell": {"a": 5.567, "b": 7.754, "c": 20.761}, "sites": [["C", "4a", -0.0021, 0.0541, 0.3396], ["C", "4a", 0.0201, 0.5829, 0.7881], ["C", "4a", 0.0204, 0.4166, 0.8161], ["C", "4a", 0.0262, 0.8668, 0.1137], ["C", "4a", 0.0778, 0.2016, 0.3817], ["C", "4a", 0.1726, 0.9154, 0.6433], ["C", "4a", 0.2618, 0.445, 0.457], ["C", "4a", 0.2193, 0.8238, 0.9198], ["H", "4a", 0.1435, 0.6359, 0.7533], ["H", "4a", 0.1294, 0.9476, 0.9194], ["H", "4a", 0.1455, 0.3138, 0.8071], ["H", "4a", 0.2459, 0.819, 0.6118], ["N", "4a", 0.0662, 0.4864, 0.4253], ["N", "4a", 0.1582, 0.179, 0.6904], ["N", "4a", 0.1216, 0.7034, 0.9573], ["N", "4a", 0.2238, 0.9241, 0.1482], ["Cl", "4a", 0.1129, 0.3911, 0.0026], ["F", "4a", 0.0155, 0.089, 0.2764], ["F", "4a", 0.1391, 0.9146, 0.3499], ["F", "4a", 0.2275, 0.5007, 0.1484]], "relaxed_in": "r²SCAN+rVV10", "starting_structure": "a measured one from the Crystallography Open Database"}, "values": {"sites": {"C1": {"Vzz_1e21_V_per_m2": -3.59, "asymmetry": 0.1}, "C2": {"Vzz_1e21_V_per_m2": 2.36, "asymmetry": 0.77}, "C3": {"Vzz_1e21_V_per_m2": 2.06, "asymmetry": 0.37}, "C4": {"Vzz_1e21_V_per_m2": -2.18, "asymmetry": 0.96}, "C5": {"Vzz_1e21_V_per_m2": -1.14, "asymmetry": 0.16}, "C6": {"Vzz_1e21_V_per_m2": -3.01, "asymmetry": 0.16}, "C7": {"Vzz_1e21_V_per_m2": -2.33, "asymmetry": 0.22}, "C8": {"Vzz_1e21_V_per_m2": 3.97, "asymmetry": 0.5}, "H1": {"Vzz_1e21_V_per_m2": 2.92, "asymmetry": 0.06, "isotope": "2H", "quadrupole_coupling_size_MHz": 0.202, "highest_NQR_line_MHz": 0.154}, "H2": {"Vzz_1e21_V_per_m2": 2.79, "asymmetry": 0.06, "isotope": "2H", "quadrupole_coupling_size_MHz": 0.193, "highest_NQR_line_MHz": 0.148}, "H3": {"Vzz_1e21_V_per_m2": 2.98, "asymmetry": 0.05, "isotope": "2H", "quadrupole_coupling_size_MHz": 0.206, "highest_NQR_line_MHz": 0.157}, "H4": {"Vzz_1e21_V_per_m2": 2.98, "asymmetry": 0.06, "isotope": "2H", "quadrupole_coupling_size_MHz": 0.206, "highest_NQR_line_MHz": 0.158}, "N1": {"Vzz_1e21_V_per_m2": -8.71, "asymmetry": 0.12, "isotope": "14N", "quadrupole_coupling_size_MHz": 4.3, "highest_NQR_line_MHz": 3.35}, "N2": {"Vzz_1e21_V_per_m2": -9.49, "asymmetry": 0.82, "isotope": "14N", "quadrupole_coupling_size_MHz": 4.69, "highest_NQR_line_MHz": 4.48}, "N3": {"Vzz_1e21_V_per_m2": -8.77, "asymmetry": 0.04, "isotope": "14N", "quadrupole_coupling_size_MHz": 4.34, "highest_NQR_line_MHz": 3.3}, "N4": {"Vzz_1e21_V_per_m2": -6.47, "asymmetry": 0.35, "isotope": "14N", "quadrupole_coupling_size_MHz": 3.2, "highest_NQR_line_MHz": 2.68}, "Cl": {"Vzz_1e21_V_per_m2": 34.7, "asymmetry": 0.23, "Vzz_axis": "towards a neighbouring C", "isotope": "35Cl", "quadrupole_coupling_size_MHz": 68.5, "highest_NQR_line_MHz": 34.5}, "F1": {"Vzz_1e21_V_per_m2": 27.9, "asymmetry": 0.03}, "F2": {"Vzz_1e21_V_per_m2": 27.4, "asymmetry": 0.02}, "F3": {"Vzz_1e21_V_per_m2": 28.0, "asymmetry": 0.03}}}, "ground_state": {"method": "r²SCAN+rVV10", "program": "dft", "energy_above_hull_meV_per_atom": 302, "magnetic_order": "none"}, "notes_on_the_results": {"notes": ["By Löwdin's projections, Cl's p orbital along the axis of Vzz holds 1.26 electrons, and the two across it 1.92 each on average. These counts move charge from anions to cations, so they compare only between sites with like neighbours, and to about 0.03 electron. In our tests such counts followed large changes of a gradient, but not always those of about 10%.", "Where the asymmetry is near 1, Vzz's sign and axis say little."]}, "run_times": {"this_property": ["r²SCAN+rVV10 single point with electric field gradients (80 atoms, 48 k-points): 66 s on 16 vCPUs (Intel Xeon).", "r²SCAN+rVV10 single point (80 atoms, 48 k-points): 46 s on 16 vCPUs (AMD EPYC).", "Together these used 30 vCPU-minutes."]}}